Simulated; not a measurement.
{"formula": "Nb2Ge", "space_group": "I4/mmm", "property": "electric field gradients and quadrupole couplings", "method": {"name": "r²SCAN", "program": "dft", "known_error": "In our tests on 74 crystals, 83 quadrupole couplings of various elements lay typically 10% from the measured ones, and within 25% four times in five, though small ones can be far off."}, "notes": ["The gradients are for atoms at rest. Vzz is the tensor's principal value of largest size. A coupling is the size of eQVzz/h, for the isotope's tabulated quadrupole moment Q (Stone, IAEA, INDC(NDS)-0833, 2021). A site's number counts its element's sites in the structure's order."], "caution": "Some of these results are doubtful; see the notes after them.", "structure": {"cell": {"a": 3.787, "c": 14.421}, "sites": [["Nb", "4c", 0, 0.5, 0], ["Nb", "4e", 0, 0, 0.1765], ["Ge", "4e", 0, 0, 0.36]], "relaxed_in": "r²SCAN", "starting_structure": "a calculated one from the Alexandria database"}, "values": {"sites": {"Nb1": {"Vzz_1e21_V_per_m2": 2.78, "asymmetry": 0.57, "Vzz_axis": "at right angles to c", "isotope": "93Nb", "quadrupole_coupling_size_MHz": 21.5, "highest_NQR_line_MHz": 3.49}, "Nb2": {"Vzz_1e21_V_per_m2": -9.82, "asymmetry": 0.0, "Vzz_axis": "along c (towards a neighbouring Ge)", "isotope": "93Nb", "quadrupole_coupling_size_MHz": 76.0, "highest_NQR_line_MHz": 12.7}, "Ge": {"Vzz_1e21_V_per_m2": -3.14, "asymmetry": 0.0, "isotope": "73Ge", "quadrupole_coupling_size_MHz": 14.9, "highest_NQR_line_MHz": 2.48}}}, "ground_state": {"method": "r²SCAN", "program": "dft", "energy_above_hull_meV_per_atom": 83, "magnetic_order": "none"}, "notes_on_the_results": {"notes": ["At Nb1, a coarser mesh of k-points changes the gradient by 8%.", "By Löwdin's projections, Nb1's d orbitals hold 4.38 electrons, and dxy + dx²−y² − (dxz + dyz)/2 − dz² is −0.06, with z along the axis of Vzz; Nb2's d orbitals hold 4.30 electrons, and dxy + dx²−y² − (dxz + dyz)/2 − dz² is −0.22, with z along the axis of Vzz. These counts move charge from anions to cations, so they compare only between sites with like neighbours, and to about 0.03 electron. A positive imbalance makes Vzz more positive, but uneven p orbitals, which aren't counted, often outweigh it.", "At Ge, a coarser mesh of k-points may change the gradient by up to a quarter, or by 0.04 × 10²¹ V/m² where it is small.", "The remaining notes are on the crystal's structure and ground state.", "The crystal lies 83 meV per atom above another structure of this formula, one from Alexandria in space group Pnma."]}, "run_times": {"this_property": ["r²SCAN single point with electric field gradients (6 atoms, 3,888 k-points): 9 s on 16 vCPUs (AMD EPYC).", "r²SCAN single point with electric field gradients (6 atoms, 1,728 k-points): 12 s on 4 vCPUs (AMD EPYC).", "r²SCAN single point (6 atoms, 972 k-points): 13 s on 4 vCPUs (AMD EPYC).", "Together these used 4.1 vCPU-minutes."]}}